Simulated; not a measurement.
{"formula": "ZrPtZn3", "space_group": "P2_1/m", "property": "electric field gradients and quadrupole couplings", "method": {"name": "r²SCAN", "program": "dft", "known_error": "These runs use's own PAW data, which differ from the ground state's."}, "notes": ["The gradients are for atoms at rest. Vzz is the tensor's principal value of largest size. A coupling is the size of eQVzz/h, for the isotope's tabulated quadrupole moment Q (Stone, IAEA, INDC(NDS)-0833, 2021). A site's number counts its element's sites in the structure's order.", "Spin–orbit coupling is left out, which can move the gradients at and beside Pt. In our tests it moved some heavy elements' by next to nothing, and Bi's in Bi₂Se₃ by over half.", "We haven't compared a gradient at Pt with measurement, so the known error doesn't cover it."], "caution": "Some of these results are doubtful; see the notes after them.", "values": {"sites": {"Zr": {"Vzz_1e21_V_per_m2": 5.09, "asymmetry": 0.65, "isotope": "91Zr", "quadrupole_coupling_size_MHz": 21.7, "highest_NQR_line_MHz": 6.08}, "Pt": {"Vzz_1e21_V_per_m2": -5.1, "asymmetry": 0.68, "Vzz_axis": "at 27° to its shortest bond (to Zn)"}, "Zn1": {"Vzz_1e21_V_per_m2": 4.4, "asymmetry": 0.18, "isotope": "67Zn", "quadrupole_coupling_size_MHz": 13.0, "highest_NQR_line_MHz": 3.87}, "Zn2": {"Vzz_1e21_V_per_m2": -2.7, "asymmetry": 0.53, "isotope": "67Zn", "quadrupole_coupling_size_MHz": 7.97, "highest_NQR_line_MHz": 2.28}, "Zn3": {"Vzz_1e21_V_per_m2": 2.18, "asymmetry": 0.91, "isotope": "67Zn", "quadrupole_coupling_size_MHz": 6.44, "highest_NQR_line_MHz": 1.73}}}, "structure": {"cell": {"a": 5.911, "b": 4.089, "c": 6.777, "beta": 106.15}, "sites": [["Zr", "2e", 0.1729, 0.25, 0.2198], ["Pt", "2e", 0.8148, 0.25, 0.4522], ["Zn", "2e", 0.1548, 0.25, 0.7929], ["Zn", "2e", 0.4843, 0.25, 0.6339], ["Zn", "2e", 0.6439, 0.25, 0.0305]], "relaxed_in": "r²SCAN", "starting_structure": "a calculated one from the Alexandria database"}, "ground_state": {"method": "r²SCAN", "program": "dft", "energy_above_hull_meV_per_atom": 82, "magnetic_order": "none"}, "notes_on_the_results": {"notes": ["By Löwdin's projections in the DFT code, Pt's d orbitals hold 9.18 electrons, and dxy + dx²−y² − (dxz + dyz)/2 − dz² is +0.05, with z along the axis of Vzz. These counts move charge from anions to cations, so they compare only between sites with like neighbours, and to about 0.03 electron. A positive imbalance makes Vzz more positive, but uneven p orbitals, which aren't counted, often outweigh it.", "The gradient at Pt is what is left of large parts that cancel.", "At Zr, Zn1, Zn2 and Zn3, a coarser mesh of k-points may change the gradient by up to a quarter, or by 0.04 × 10²¹ V/m² where it is small.", "Where the asymmetry is near 1, Vzz's sign and axis say little."]}, "run_times": {"this_property": ["r²SCAN single point with electric field gradients (10 atoms, 2,496 k-points): 44 s on 16 vCPUs (Intel Xeon).", "r²SCAN single point with electric field gradients on a coarser k-mesh as a check (10 atoms, 1,152 k-points): 3.4 min on 4 vCPUs (Intel Xeon).", "r²SCAN single point (10 atoms, 588 k-points): 15 s on 16 vCPUs (AMD EPYC).", "Together these used 29 vCPU-minutes."]}}